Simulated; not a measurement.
{"formula": "BaFe4O7", "space_group": "P6_3/m", "property": "surface energy and band edges", "of": {"face": "(0 0 0 1)", "terminations": ["Fe, with 3 O at 0.47 Å beneath it as cut", "BaO, with Fe at 1.86 Å beneath it as cut"]}, "method": {"name": "r²SCAN+U (U = 2.5 eV on Fe) on a slab, with HSE06 for the band edges that are marked so", "program": "dft", "known_error": "Magnets with a gap are untested, and on ten faces of other crystals ionisation energies were on average 0.8 eV too low in r²SCAN and 0.4 eV off in HSE06, and up to 1.7 and 1.1 too low. No slab in those tests had a U."}, "notes": ["The slab was started in the crystal's magnetic order, and no other was tried at the face.", "The band edges are the crystal's own, and leave out the face's states in the gap, which either side may hold.", "The moments are sizes, for each element's outermost atoms, however deep those lie. Each is within a sphere whose radius is about 0.4 of its atom's shortest bond, so a change in that bond at the face changes the value by that alone.", "The cut breaks 13.0 Ba–O (2.85 Å) and 4.3 Fe–O (1.86 Å) bonds per nm², for the two new faces together.", "The slab's two sides differ, so its energy and stress are their means, and any pair of numbers is in the order of the terminations.", "With a U, the d or f electrons at a face may have several states, and no other was sought.", "The slab is bare and stoichiometric. A learned potential (PET-OMat) chose its cut and starting positions, from which r²SCAN+U relaxed it, with its middle held. A reconstruction may have been missed.", "The remaining notes are on the crystal's structure and ground state.", "In our tests on oxides, the gap in r²SCAN with a U missed measured ones by 0.5 eV on average, and was about as often too wide as too narrow.", "r²SCAN+U can choose the wrong magnetic order, or give one to a crystal that really has none."], "structure": {"cell": {"a": 5.163, "c": 13.835}, "sites": [["Ba", "2c", "1/3", "2/3", 0.25], ["Fe", "4e", 0, 0, 0.1156], ["Fe", "4f", "1/3", "2/3", 0.5083], ["O", "2a", 0, 0, 0.25], ["O", "12i", 0.0093, 0.3556, 0.0818]], "relaxed_in": "r²SCAN+U (U = 2.5 eV on Fe)", "starting_structure": "a measured one from the Crystallography Open Database", "slab": {"atoms": 48, "thickness_A": 27.7, "surface_cell": {"a": 5.16, "b": 5.16, "gamma": 120.0}}}, "values": {"mean_surface_energy_J_per_m2": 1.07, "ionisation_energy_eV": [5.04, 3.65], "electron_affinity_eV": [2.72, 1.33], "ionisation_energy_hse06_eV": [5.64, 4.29], "electron_affinity_hse06_eV": [2.35, 1.0], "empty_surface_states_below_conduction_bottom_eV": 0.71, "mean_tensile_surface_stress_averaged_over_directions_N_per_m": 0.8, "outer_atoms_move_out_from_slab_middle_A": [{"Fe": -0.12}, {"Ba": -0.21, "O": 0.04}], "moment_within_spheres_of_topmost_atoms_μB": [{"Fe": 3.56}, {"Fe": 3.62}], "their_moment_within_spheres_in_the_crystal_μB": [{"Fe": 3.66}, {"Fe": 3.66}]}, "ground_state": {"method": "r²SCAN+U", "program": "dft", "energy_above_hull_meV_per_atom": 0, "magnetic_order": "antiferromagnetic"}, "run_times": {"this_property": ["The learned potential PET-OMat, first guess at the structure, which DFT may not use (24 atoms): 7 s on 4 vCPUs (AMD EPYC).", "The learned potential PET-OMat, screening and relaxations of candidate slabs, 5 runs: from 64 s (at most 96 atoms, 1 face) to 6.5 min (at most 200 atoms, 6 faces) on 16 vCPUs, summing to 15 min.", "r²SCAN+U relaxation in a fixed cell, 8 runs (spin-polarised, cell with vacuum): from 16 s (24 atoms, 16 k-points, 5 steps) to 4.6 min (120 atoms, 8 k-points, 6 steps) on 16 vCPUs (AMD EPYC), summing to 20 min.", "r²SCAN+U single point, 13 runs (spin-polarised): from 13 s (24 atoms, 48 k-points) to 5.6 min (120 atoms, 8 k-points, cell with vacuum) on 16 vCPUs, summing to 18 min.", "r²SCAN+U single point, 3 runs (24 atoms, spin-polarised): from 18 s (32 k-points) to 25 s (16 k-points, cell with vacuum) on 4 vCPUs (AMD EPYC), summing to 66 s.", "r²SCAN+U single point with band energies, 4 runs (spin-polarised, cell with vacuum): from 59 s (48 atoms, 16 k-points, bands at 14 k-points) to 6.8 min (120 atoms, 8 k-points, bands at 22 k-points) on 16 vCPUs (AMD EPYC), summing to 19 min.", "r²SCAN+U single point with band energies (24 atoms, 32 k-points, bands at 1 k-point, spin-polarised): 15 s on 4 vCPUs (AMD EPYC).", "HSE06 single point with band energies (24 atoms, 32 k-points, bands at 2 k-points, spin-polarised): 76 s on 16 vCPUs (AMD EPYC).", "HSE06 single point, 4 runs (spin-polarised, cell with vacuum): from 45 s (24 atoms, 9 k-points) to 4.3 min (72 atoms, 3 k-points) on 16 vCPUs (AMD EPYC), summing to 13 min.", "Together these used 23 vCPU-hours.", "These runs were for 4 cuts of its faces together."]}}